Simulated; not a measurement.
{"formula": "Ca2Mn3O8", "space_group": "C2/m", "property": "phonon spectrum", "method": {"name": "harmonic phonons by finite displacements in r²SCAN+U", "program": "The DFT code for the forces and phonopy 4.13 for the interpolation, with our own scripts for the force constants and sums", "known_error": "In our tests of r²SCAN on magnetic insulators, mostly with a U, the highest optical frequency at Γ, without any longitudinal shift, was typically 1% from the measured one and at worst 35% (17 crystals), and the entropy, which lacks the spins' part, up to 22% too low (4)."}, "notes": ["The force constants are from frozen waves at 6 distinct wavevectors, on a superlattice that is at least 9 Å across.", "The LO–TO splitting is from Born charges and ε∞ found by perturbation theory with PBEsol+U, on the crystal as relaxed in PBEsol+U, with a U of 3.9 eV on Mn, so the longitudinal modes and the highest frequency are less sure than the rest.", "The optical frequencies at Γ are without the shift of the longitudinal modes.", "On a superlattice under 10 Å across the displacements may be off by 5% or more, since it has few of the long waves on which they rest.", "The sums over the modes are given whether or not the crystal survives to each temperature, and leave out anharmonicity, thermal expansion and the spins' part.", "An instability between the calculated wavevectors could be missed, as could a weak one to a uniform strain.", "The Debye temperature is that of a Debye spectrum with the same mean frequency, and can lie far from the usual one, which rests on the sound waves.", "The dispersion's lines are in the reciprocal axes of the conventional cell, and run from Γ up to the wave that doubles the primitive cell. A point with * is interpolated, which is least sure for the lowest branches, and can make a real mode imaginary. At ζ = 0 the longitudinal modes have their shift for that direction. On a superlattice under 10 Å across, a low mode with * can be off by half or more, as one was in our test of HfVGe.", "Wavevectors q are in the reciprocal axes of the conventional cell.", "The remaining notes are on the crystal's structure and ground state.", "In our tests on oxides, the gap in r²SCAN with a U missed measured ones by 0.5 eV on average, and was about as often too wide as too narrow.", "r²SCAN+U can choose the wrong magnetic order, or give one to a crystal that really has none."], "caution": "The crystal's structure or ground state is in some doubt; see the notes after the results.", "values": {"has_imaginary_modes": false, "highest_frequency_cm-1": 722, "optical_frequencies_at_gamma_cm-1": [200, 201, 206, 226, 229, 236, 252, 276, 277, 294, 300, 338, 342, 356, 393, 404, 407, 411, 428, 447, 450, 463, 483, 483, 497, 499, 564, 579, 582, 588, 591, 606, 627, 640, 653, 690], "highest_longitudinal_frequency_at_gamma_cm-1": 715, "frequencies_at_zone_boundary_cm-1": {"q = (1, 0, 0)": [81, 90, 152, 170, 188, 200, 227, 230, 247, 253, 264, 279, 308, 314, 329, 336, 362, 395, 399, 406, 408, 428, 445, 453, 467, 480, 483, 487, 499, 571, 575, 578, 594, 598, 611, 635, 656, 707, 722], "q = (1/2, 1/2, 1/2)": [101, 151, 157, 186, 190, 201, 214, 220, 225, 254, 262, 274, 303, 325, 333, 342, 351, 365, 384, 415, 424, 432, 438, 441, 471, 483, 494, 511, 558, 559, 565, 595, 602, 609, 628, 651, 661, 673, 682], "q = (1/2, 1/2, 0)": [108, 115, 127, 167, 199, 203, 216, 236, 238, 268, 271, 272, 279, 291, 330, 366, 378, 385, 388, 412, 412, 415, 451, 463, 465, 482, 494, 504, 557, 567, 580, 590, 594, 619, 624, 644, 655, 680, 690], "q = (1, 0, 1/2)": [122, 126, 138, 170, 186, 199, 217, 221, 233, 247, 254, 276, 299, 301, 315, 348, 358, 364, 376, 404, 424, 426, 440, 450, 472, 481, 499, 511, 557, 558, 577, 578, 603, 616, 621, 655, 664, 672, 705], "q = (0, 0, 1/2)": [136, 148, 153, 155, 187, 199, 203, 222, 249, 255, 260, 280, 302, 305, 321, 330, 359, 363, 365, 403, 426, 435, 440, 448, 470, 481, 504, 506, 559, 563, 575, 603, 605, 609, 618, 648, 659, 673, 684]}, "dispersion_cm-1": {"(ζ, 0, 0)": {"ζ = 0": [0, 0, 0, 200, 201, 206, 226, 229, 240, 252, 276, 294, 300, 316, 338, 356, 372, 400, 404, 407, 411, 429, 447, 450, 463, 483, 483, 497, 499, 564, 579, 584, 588, 591, 606, 629, 653, 690, 714], "ζ = 1/2*": [38, 61, 112, 180, 199, 209, 214, 226, 245, 252, 275, 285, 308, 318, 333, 356, 359, 396, 400, 407, 410, 429, 447, 451, 464, 479, 485, 493, 498, 568, 575, 582, 593, 594, 609, 630, 656, 699, 718], "ζ = 1": [81, 90, 152, 170, 188, 200, 227, 230, 247, 253, 264, 279, 308, 314, 329, 336, 362, 395, 399, 406, 408, 428, 445, 453, 467, 480, 483, 487, 499, 571, 575, 578, 594, 598, 611, 635, 656, 707, 722]}, "(0, ζ, 0)": {"ζ = 0": [0, 0, 0, 201, 203, 206, 226, 229, 236, 252, 276, 277, 294, 316, 338, 342, 358, 393, 404, 411, 428, 447, 449, 450, 463, 483, 497, 499, 556, 564, 582, 588, 591, 600, 627, 640, 653, 674, 690], "ζ = 1/2*": [100, 117, 141, 174, 174, 197, 226, 236, 261, 263, 266, 267, 279, 289, 331, 366, 378, 386, 388, 411, 413, 414, 450, 463, 465, 480, 492, 506, 557, 570, 578, 592, 597, 621, 625, 642, 657, 675, 689], "ζ = 1": [81, 90, 152, 170, 188, 200, 227, 230, 247, 253, 264, 279, 308, 314, 329, 336, 362, 395, 399, 406, 408, 428, 445, 453, 467, 480, 483, 487, 499, 571, 575, 578, 594, 598, 611, 635, 656, 707, 722]}, "(0, 0, ζ)": {"ζ = 0": [0, 0, 0, 200, 201, 208, 226, 229, 237, 252, 276, 284, 294, 300, 338, 345, 356, 400, 404, 407, 411, 442, 447, 463, 471, 483, 483, 497, 546, 564, 579, 588, 591, 606, 625, 635, 653, 690, 696], "ζ = 1/4*": [70, 81, 129, 185, 199, 207, 218, 223, 238, 248, 262, 275, 300, 312, 328, 338, 362, 370, 386, 405, 427, 435, 440, 467, 468, 487, 491, 499, 541, 571, 572, 593, 608, 616, 619, 632, 664, 679, 690], "ζ = 1/2": [136, 148, 153, 155, 187, 199, 203, 222, 249, 255, 260, 280, 302, 305, 321, 330, 359, 363, 365, 403, 426, 435, 440, 448, 470, 481, 504, 506, 559, 563, 575, 603, 605, 609, 618, 648, 659, 673, 684]}}, "density_of_states": {"bin_width_cm-1": 40, "percent_of_modes": [0, 1, 3, 4, 6, 8, 8, 5, 6, 8, 9, 6, 8, 3, 9, 7, 6, 3, 0]}, "mean_frequency_cm-1": 402, "mean_frequency_by_element_cm-1": {"Ca": 237, "Mn": 341, "O": 466}, "debye_temperature_of_the_mean_frequency_K": 772, "widest_gap_cm-1": 0, "zero_point_energy_meV_per_atom": 74.8, "vibrational_free_energy_meV_per_atom": {"50 K": 75, "100 K": 74, "200 K": 68, "298 K": 56, "600 K": -16, "1000 K": -166}, "vibrational_entropy_J_per_K_mol_atoms": {"50 K": 0.5, "100 K": 2.5, "200 K": 8.9, "298 K": 15.2, "600 K": 29.8, "1000 K": 41.8}, "isochoric_heat_capacity_J_per_K_mol_atoms": {"50 K": 1.3, "100 K": 5.3, "200 K": 13.4, "298 K": 18.1, "600 K": 22.8, "1000 K": 24.1}, "isochoric_specific_heat_at_298_K_J_per_g_K": 0.63, "mean_on_site_force_constant_N_per_m": {"Ca": 149, "Mn": 461, "O": 227}, "rms_displacement_along_one_axis_at_298_K_Å": {"Ca": 0.073, "Mn": 0.059, "O": 0.074}, "rms_displacement_along_one_axis_at_0_K_Å": {"Ca": 0.045, "Mn": 0.035, "O": 0.052}, "rms_displacement_by_axis_at_298_K_Å": {"Ca": {"a": 0.07, "b": 0.075, "c": 0.076}, "Mn": {"a": 0.062, "b": 0.059, "c": 0.056}, "O": {"a": 0.074, "b": 0.074, "c": 0.073}}}, "structure": {"cell": {"a": 11.019, "b": 5.841, "c": 4.948, "beta": 109.65}, "sites": [["Ca", "4i", 0.2758, 0, 0.8347], ["Mn", "2a", 0, 0, 0], ["Mn", "4h", 0, 0.2588, 0.5], ["O", "4i", 0.0965, 0, 0.4023], ["O", "4i", 0.3973, 0, 0.5421], ["O", "8j", 0.1004, 0.2223, 0.8912]], "relaxed_in": "r²SCAN+U (U = 1.7 eV on Mn)", "starting_structure": "a measured one from the Crystallography Open Database"}, "ground_state": {"method": "r²SCAN+U", "program": "dft", "energy_above_hull_meV_per_atom": 0, "magnetic_order": "ferromagnetic", "kind_of_order_is_decided_in_this_method": false}, "notes_on_the_results": {"notes": ["The zone's boundary is listed only where a wave doubles the cell. The softest mode there has 58% of its kinetic energy on Mn and 39% on O, and moves the atoms mostly along b.", "The spectrum has no gap wider than 6 cm⁻¹.", "The forces are those of its calculated ferromagnetic order at 0 K.", "The remaining notes are on the crystal's structure and ground state.", "The magnetic order is undecided, since the lowest states are too close to rank with confidence.", "The gap depends on the order: in r²SCAN+U and on the same k-points, another state, with opposed spins and no net moment, has a gap that is 0.08 eV wider."]}, "run_times": {"this_property": ["r²SCAN+U single point, 106 runs (spin-polarised): from 17 s (13 atoms, 192 k-points) to 66 s (26 atoms, 96 k-points) on 16 vCPUs, summing to 74 min.", "PBEsol+U single point (13 atoms, 60 k-points, spin-polarised): 11 s on 4 vCPUs (AMD EPYC).", "PBEsol+U single point (13 atoms, 270 k-points, spin-polarised): 13 s on 16 vCPUs (AMD EPYC).", "PBEsol+U relaxation (13 atoms, 60 k-points, spin-polarised, 6 steps): 10 s on 16 vCPUs (AMD EPYC).", "PBEsol+U single point with band energies, 3 runs (13 atoms, 270 k-points, spin-polarised): from 11 s (bands at 30 k-points) to 15 s (bands at 60 k-points) on 16 vCPUs (AMD EPYC), summing to 38 s.", "PBEsol+U DFPT permittivity and Born charges with their ground state (13 atoms, 120 k-points, 480-point k-mesh for the field's response in a reduced basis, spin-polarised): 4.3 min on 16 vCPUs (AMD EPYC).", "phonopy, phonon spectrum and thermal properties from given force constants (13 atoms): 6 s on 4 vCPUs (AMD EPYC).", "phonopy, phonon density of states from given force constants (13 atoms): 4 s on 4 vCPUs (AMD EPYC).", "phonopy, phonon dispersion from given force constants (13 atoms): 2 s on 4 vCPUs (AMD EPYC).", "Together these used 21 vCPU-hours."]}}